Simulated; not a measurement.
{"formula": "EuZnGeS4", "space_group": "Fddd", "property": "a calculation that gave no result", "of": "relaxed structure and ground state", "method": {"name": "r²SCAN", "program": "VASP 6.6.1", "in_general": "The crystal is relaxed with density functional theory in VASP, a plane-wave PAW code, using r²SCAN, a meta-GGA functional, with spin. DFT starts from a learned potential's guess (PET-MAD or PET-OMat) where that lies near the starting structure, and from the starting structure too where the guess goes far. A few collinear magnetic orders are tried wherever a moment survives, and the relaxation keeps the starting symmetry unless such an order lowers it. All this is at 0 K, for perfectly ordered crystals, without zero-point energy, spin–orbit coupling, a Hubbard U or long-range dispersion forces. VASP gives the energies, forces and stresses, and our own optimiser moves the atoms and the cell, with the stress corrected for the finite cutoff.", "caveats": ["Its measured Zn–S and Ge–S bonds are about equally long, so Zn and Ge are probably mixed in the real crystal. Here they are ordered."]}, "notes": ["Its times may leave out other runs that it had begun."], "structure": {"relaxed_in": null, "starting_structure": "a measured one from the Crystallography Open Database", "before_relaxation": {"space_group": "Fddd", "origin_choice": 2, "cell": {"a": 12.234, "b": 20.398, "c": 20.682}, "sites": [["Eu", "8a", 0.125, 0.125, 0.125], ["Eu", "8b", 0.125, 0.125, 0.625], ["Eu", "16g", 0.125, 0.125, 0.3732], ["Zn", "32h", 0.0862, 0.3041, 0.2498], ["Ge", "32h", 0.1241, 0.2625, 0.7505], ["S", "32h", 0.0007, 0, 0.9167], ["S", "32h", 0.0013, 0.2503, 0.667], ["S", "32h", 0.0044, 0.345, 0.4991], ["S", "32h", 0.0149, 0.0794, 0.7512]]}}, "notes_on_the_results": {"notes": ["It was stopped before it finished."]}, "run_times": {"this_calculation": ["The learned potential PET-OMat, first guess at the structure, which DFT may not use (56 atoms): 8 s on 4 vCPUs (Intel Xeon).", "VASP, r²SCAN single point, unfinished, 2 runs (56 atoms, 4 k-points, spin-polarised, light settings): 6.0 h each on 16 vCPUs.", "Together these used 192 vCPU-hours."]}}